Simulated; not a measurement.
{"formula": "KBi2CuS4", "space_group": "Cmc2_1", "property": "surface energy and band edges", "of": {"face": "(0 0 1)", "terminations": ["S, with Bi at 0.95 Å beneath it as cut", "Cu, with S at 0.28 Å beneath it as cut"]}, "method": {"name": "r²SCAN on a slab", "program": "dft"}, "notes": ["The slab's two sides differ, so its energy and stress are their means, and any pair of numbers is in the order of the terminations.", "The slab is bare and stoichiometric. A learned potential (PET-OMat) chose its cut.", "The values leave out spin–orbit coupling.", "The remaining notes are on the crystal's structure and ground state.", "The ground state's two gaps alone don't show whether spin–orbit coupling has inverted the bands.", "r²SCAN puts Cu's and Ag's filled d levels too high, so such a compound's gap is typically 0.6 to 1.1 eV too narrow, and can close.", "With spin–orbit coupling a gap in r²SCAN is usually too narrow, unless the bands are inverted, so it needn't be nearer the real one than the gap without."], "caution": "Some of these results are doubtful; see the notes after them.", "values": {"mean_surface_energy_J_per_m2": null, "ionisation_energy_eV": null, "electron_affinity_eV": null}, "structure": {"cell": {"a": 4.022, "b": 13.821, "c": 14.33}, "sites": [["K", "4a", 0, 0.1112, 0], ["Bi", "4a", 0, 0.3493, 0.2098], ["Bi", "4a", 0, 0.3817, 0.827], ["Cu", "4a", 0, 0.1486, 0.5262], ["S", "4a", 0, 0.0158, 0.78], ["S", "4a", 0, 0.2546, 0.373], ["S", "4a", 0, 0.2671, 0.6431], ["S", "4a", 0, 0.4289, 0.0065]], "relaxed_in": "r²SCAN", "starting_structure": "a measured one from the Crystallography Open Database", "slab": {"atoms": 32, "thickness_A": 28.7, "surface_cell": {"a": 4.02, "b": 7.2, "gamma": 73.8}}}, "ground_state": {"method": "r²SCAN", "program": "dft", "energy_above_hull_meV_per_atom": 1, "magnetic_order": "none"}, "notes_on_the_results": {"notes": ["As cut, the slab seems to have an electric field inside, from a polar cut or from charge that passes between its sides, and it wasn't relaxed. Another termination of this face needn't have one. Such a field tilts a slab's levels, and makes its energy depend on its thickness. So its figures are unreliable, and none is given as a value.", "The cut breaks 7.2 K–S (3.33 Å) and 3.6 Cu–S (2.34 Å) bonds per nm², besides 3.6 Bi–S (3.11 Å) contacts, for the two new faces together."], "on_the_method": {"known_error": "None applies, since it gives no value."}}, "run_times": {"this_property": ["The learned potential PET-OMat, first guess at the structure, which DFT may not use (16 atoms): 11 s on 4 vCPUs (AMD EPYC).", "The learned potential PET-OMat, screening and relaxations of candidate slabs, 4 runs (at most 128 atoms): from 47 s (1 face) to 7.0 min (13 faces) on 16 vCPUs, summing to 10 min.", "r²SCAN relaxation in a fixed cell, 12 runs (cell with vacuum): from 76 s (64 atoms, 6 k-points, 9 steps) to 5.5 min (144 atoms, 4 k-points, 9 steps) on 16 vCPUs, summing to 36 min.", "r²SCAN single point, 6 runs: from 37 s (16 atoms, 96 k-points) to 7.6 min (64 atoms, 8 k-points, cell with vacuum) on 4 vCPUs, summing to 13 min.", "r²SCAN single point, 21 runs: from 24 s (48 atoms, 8 k-points, cell with vacuum) to 3.9 min (144 atoms, 6 k-points, cell with vacuum) on 16 vCPUs, summing to 33 min.", "r²SCAN single point with band energies, 6 runs (cell with vacuum): from 2.6 min (80 atoms, 8 k-points, bands at 14 k-points) to 12 min (144 atoms, 6 k-points, bands at 12 k-points) on 16 vCPUs, summing to 35 min.", "r²SCAN single point with band energies, 2 runs (16 atoms, bands at 1 k-point): 30 s (40 k-points) and 35 s (54 k-points) on 4 vCPUs (Intel Xeon).", "HSE06 single point (16 atoms, 40 k-points): 45 s on 32 vCPUs (Intel Xeon).", "HSE06 single point, 6 runs (cell with vacuum): from 4.1 min (48 atoms, 6 k-points) to 13 min (96 atoms, 4 k-points) on 16 vCPUs, summing to 46 min.", "Together these used 44 vCPU-hours.", "These runs were for 8 cuts of its faces together."]}}